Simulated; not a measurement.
{"formula": "CuSbOSe", "space_group": "Aem2", "property": "surface energy and band edges", "of": {"face": "(3 1 1)", "terminations": ["O (out of CuOSe), with Sb at 0.47 Å beneath it as cut", "CuSe (out of CuOSe), with CuSbO at 1.16 Å beneath it as cut"]}, "method": {"name": "r²SCAN on a slab", "program": "dft"}, "notes": ["The cut shares one plane's atoms unevenly between the two sides, and a face that ends in a whole plane can have very different values.", "The slab's two sides differ, so its energy and stress are their means, and any pair of numbers is in the order of the terminations.", "The slab is bare and stoichiometric. A learned potential (PET-OMat) chose its cut.", "The values leave out spin–orbit coupling.", "The remaining notes are on the crystal's structure and ground state.", "r²SCAN puts Cu's and Ag's filled d levels too high, so such a compound's gap is typically 0.6 to 1.1 eV too narrow, and can close."], "caution": "Some of these results are doubtful; see the notes after them.", "structure": {"cell": {"a": 8.858, "b": 5.559, "c": 5.834}, "sites": [["Cu", "4a", 0, 0, 0], ["Sb", "4c", 0.3662, 0.25, 0.1527], ["O", "4b", 0.5, 0, 0.5019], ["Se", "4c", 0.1693, 0.25, 0.7833]], "relaxed_in": "r²SCAN", "starting_structure": "a calculated one from the Open Quantum Materials Database", "slab": {"atoms": 64, "thickness_A": 19.0, "surface_cell": {"a": 4.03, "b": 14.99, "gamma": 87.8}}}, "values": {"mean_surface_energy_J_per_m2": null, "ionisation_energy_eV": null, "electron_affinity_eV": null}, "ground_state": {"method": "r²SCAN", "program": "dft", "energy_above_hull_meV_per_atom": 73, "magnetic_order": "none"}, "notes_on_the_results": {"notes": ["As cut, the slab has an electric field inside, from a polar cut or from charge that passes between its sides, and it wasn't relaxed. Another termination of this face needn't have one. Such a field tilts a slab's levels, and makes its energy depend on its thickness. So its figures are unreliable, and none is given as a value.", "The cut breaks 3.3 Cu–Se (2.40 to 2.63 Å), 3.3 Sb–Se (2.77 Å) and 1.7 Sb–O (2.03 Å) bonds per nm², besides 6.6 Sb–Se (3.37 Å), 3.3 Cu–Cu (2.78 to 2.92 Å) and 1.7 Sb–O (2.74 Å) contacts, for the two new faces together."], "on_the_method": {"known_error": "None applies, since it gives no value."}}, "run_times": {"this_property": ["The learned potential PET-OMat, first guess at the structure, which DFT may not use (8 atoms): 11 s on 4 vCPUs (AMD EPYC).", "The learned potential PET-OMat, screening and relaxations of candidate slabs, 6 runs (at most 128 atoms): from 76 s (1 face) to 6.5 min (12 faces) on 16 vCPUs, summing to 17 min.", "r²SCAN single point, 26 runs: from 18 s (16 atoms, 144 k-points) to 8.9 min (80 atoms, 42 k-points, cell with vacuum) on 16 vCPUs, summing to 53 min.", "r²SCAN single point, 8 runs: from 20 s (8 atoms, 225 k-points) to 68 s (16 atoms, 120 k-points) on 4 vCPUs (Intel Xeon), summing to 4.5 min.", "r²SCAN relaxation in a fixed cell, 2 runs (12 k-points, cell with vacuum): 47 s (40 atoms, 9 steps) and 1.9 min (64 atoms, 7 steps) on 16 vCPUs.", "r²SCAN single point with band energies (64 atoms, 15 k-points, bands at 18 k-points, cell with vacuum): 2.2 min on 16 vCPUs (AMD EPYC).", "r²SCAN single point with band energies, 2 runs (8 atoms, bands at 1 k-point): 11 s (128 k-points) and 12 s (147 k-points) on 4 vCPUs (Intel Xeon).", "HSE06 single point with band energies (8 atoms, 147 k-points, bands at 4 k-points): 53 s on 16 vCPUs (AMD EPYC).", "HSE06 single point (40 atoms, 6 k-points, cell with vacuum): 94 s on 16 vCPUs (AMD EPYC).", "Together these used 21 vCPU-hours.", "These runs were for 9 cuts of its faces together."]}}